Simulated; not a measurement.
{"formula": "Rb3AuS2", "space_group": "R-3c", "property": "relaxed structure and formation energy", "method": {"name": "r²SCAN+rVV10", "program": "dft"}, "notes": ["A learned potential took the relaxation's first steps, and DFT finished it. No distortion of lower symmetry was looked for, except any that an order of spins or orbitals brings, so the crystal may be unstable against one.", "The values with spin–orbit coupling rest on a further run, with no atom moved. All the others leave it out.", "The hull is built from a list of measured and predicted phases of these elements, in the same method. Most of those were relaxed by a learned potential and then loosely by DFT, which in a few left the potential's cell as it was.", "In our tests the cohesive energies of 22 transition metals missed by 0.4 eV per atom on average, and a compound carries its elements' errors in proportion.", "The formation energy is relative to bcc Rb, fcc Au and orthorhombic S₈.", "The gap in r²SCAN+rVV10 is typically 20 to 30% too narrow, by our tests."], "values": {"formation_energy_eV_per_atom": -1.095, "energy_above_hull_meV_per_atom": 0, "cohesive_energy_eV_per_atom": 3.17, "band_gap_eV": 2.61, "gap_is_direct": true, "least_direct_gap_eV": 2.61, "density_g_per_cm3": 4.13, "volume_Å3_per_atom": 34.7, "magnetic_order": "none", "formation_energy_with_spin_orbit_eV_per_atom": -1.091, "band_gap_with_spin_orbit_eV": 2.52, "least_direct_gap_with_spin_orbit_eV": 2.52, "dimensions_of_bonding": 3, "is_polar": false, "nearest_neighbours_Å": {"Au–S": 2.31, "Rb–S": 3.33}, "neighbours": {"Rb": "4 S (2 at 3.33 and 2 at 3.35 Å) [RbS₄, with angles of 81, 106, 109 and 127°]", "Au": "2 S at 2.31 Å (180° apart)", "S": "1 Au at 2.31 Å and 6 Rb (3 at 3.33 and 3 at 3.35 Å)"}, "shortest_distances_of_other_pairs_Å": {"Rb–Au": 3.56}, "lowest_mixture_of_other_formulas": [{"formula": "Rb2S", "space_group": "Fm-3m", "share_of_atoms": 0.5, "formation_energy_eV_per_atom": -1.227, "structure_is_from": "the Materials Project"}, {"formula": "RbAuS", "space_group": "Cmcm", "share_of_atoms": 0.5, "formation_energy_eV_per_atom": -0.852, "structure_is_from": "the Materials Project"}], "energy_above_that_mixture_meV_per_atom": -55}, "structure": {"cell": {"a": 8.958, "c": 17.973}, "sites": [["Rb", "18e", 0.2836, 0, 0.25], ["Au", "6b", 0, 0, 0], ["S", "12c", 0, 0, 0.1288]], "relaxed_in": "r²SCAN+rVV10", "before_relaxation": {"source": "a calculated one from the Open Quantum Materials Database", "space_group": "R-3c", "cell": {"a": 9.14, "c": 18.181}, "sites": [["Rb", "18e", 0.2841, 0, 0.25], ["Au", "6b", 0, 0, 0], ["S", "12c", 0, 0, 0.1284]]}}, "notes_on_the_results": {"notes": ["Learned potentials relaxed some other structures of this formula and put them higher, and DFT didn't calculate them. The nearest is in space group Ibam, and is estimated to lie about 75 meV per atom higher.", "The relaxed crystal is itself among the listed phases, one built by analogy with a form of Na₃AuS₂.", "No moments survive from a start with parallel spins.", "The band gap is direct, at Γ."], "on_the_method": {"known_error": "On compounds with a large volume per atom in our tests, it missed measured formation enthalpies by 0.06 eV per atom and volumes by 1.7% on average. Its competing phases and elements may have used any of our builds. Put on one zero, their energies agreed within 0.13 meV per atom in nine of ten, but about one magnetic run in fifty ended in another state."}}, "run_times": {"relaxation_and_ground_state": ["The learned potential PET-MAD, first guess at the structure, which DFT may not use (12 atoms): 14 s on 4 vCPUs (AMD EPYC).", "r²SCAN+rVV10 single point, 3 runs (12 atoms): from 9 s (3×3×3 k-mesh) to 15 s (5×5×5 k-mesh) on 4 vCPUs (Intel Xeon), summing to 38 s.", "r²SCAN+rVV10 relaxation (12 atoms, 3×3×3 k-mesh, 5 steps): 15 s on 4 vCPUs (Intel Xeon).", "r²SCAN+rVV10 single point with band energies (12 atoms, 3×3×3 k-mesh, bands at 42 k-points): 8 s on 16 vCPUs (Intel Xeon).", "r²SCAN+rVV10 single point with band energies (12 atoms, 3×3×3 k-mesh, bands at 3 k-points): 10 s on 4 vCPUs (Intel Xeon).", "r²SCAN+rVV10+SOC single point with band energies (12 atoms, 3×3×3 k-mesh, bands at 7 k-points): 9 s on 16 vCPUs (Intel Xeon).", "Together these used 9.7 vCPU-minutes."]}}